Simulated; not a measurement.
{"formula": "Ca2Pt3Si", "space_group": "R-3m", "property": "relaxed structure and formation energy", "method": {"name": "r²SCAN", "program": "our DFT code", "known_error": "On alloys and other crystals with few anions or none in our tests, it missed measured formation enthalpies by 0.05 eV per atom and volumes by 1.5% on average. Its competing phases and elements may have used one too. Put on one zero, their energies agreed within 0.13 meV per atom in nine of ten, but about one magnetic run in fifty ended in another state."}, "notes": ["A learned potential took the relaxation's first steps, and DFT finished it. No distortion of lower symmetry was looked for, except any that an order of spins or orbitals brings, so the crystal may be unstable against one.", "The values with spin–orbit coupling rest on a further run, with no atom moved. All the others leave it out. In our tests on six compounds, our DFT code and VASP differed by 0.01 eV per atom on average in the coupling's effect on the formation energy.", "The hull is built from a list of measured and predicted phases of these elements, in the same method. Most of those were relaxed by a learned potential and then loosely by DFT, which in a few left the potential's cell as it was.", "In our tests the cohesive energies of 22 transition metals missed by 0.4 eV per atom on average, and a compound carries its elements' errors in proportion.", "The states at the Fermi level are averaged over about 0.1 eV.", "The formation energy is relative to fcc Ca, fcc Pt and diamond Si.", "Our list of phases has no other structure of this formula, so none was compared."], "structure": {"cell": {"a": 5.572, "c": 11.991}, "sites": [["Ca", "6c", 0, 0, 0.3747], ["Pt", "9d", 0.5, 0, 0.5], ["Si", "3a", 0, 0, 0]], "relaxed_in": "r²SCAN", "before_relaxation": {"source": "a calculated one from the Open Quantum Materials Database", "space_group": "R-3m", "cell": {"a": 5.612, "c": 12.091}, "sites": [["Ca", "6c", 0, 0, 0.3745], ["Pt", "9d", 0.5, 0, 0.5], ["Si", "3a", 0, 0, 0]]}}, "values": {"formation_energy_eV_per_atom": -1.065, "energy_above_hull_meV_per_atom": 5, "cohesive_energy_eV_per_atom": 5.38, "band_gap_eV": 0.0, "states_at_fermi_level_per_eV_per_atom": 0.44, "unenhanced_sommerfeld_coefficient_mJ_per_K2_per_mol_of_atoms": 1.05, "density_g_per_cm3": 10.72, "volume_Å3_per_atom": 17.91, "magnetic_order": "none", "formation_energy_with_spin_orbit_eV_per_atom": -1.041, "band_gap_with_spin_orbit_eV": 0.0, "states_at_fermi_level_with_spin_orbit_per_eV_per_atom": 0.48, "dimensions_of_bonding": 3, "is_polar": false, "nearest_neighbours_Å": {"Pt–Si": 2.57, "Ca–Pt": 2.97}, "neighbours": {"Ca": "9 Pt (3 at 2.97 and 6 at 3.17 Å), 4 Ca (1 at 3.01 and 3 at 3.37 Å) and 3 Si at 3.26 Å", "Pt": "2 Si at 2.57 Å, 4 Pt at 2.79 Å and 6 Ca (2 at 2.97 and 4 at 3.17 Å)", "Si": "6 Pt at 2.57 Å and 6 Ca at 3.26 Å [icosahedron]"}, "lowest_mixture_of_other_formulas": [{"formula": "Ca2Pt2Si", "space_group": "Fdd2", "share_of_atoms": 0.417, "formation_energy_eV_per_atom": -1.088, "structure_is_by_analogy": true}, {"formula": "CaPt2Si", "space_group": "Cmcm", "share_of_atoms": 0.333, "formation_energy_eV_per_atom": -1.082, "structure_is_from": "our own calculations"}, {"formula": "CaPt2", "space_group": "Fd-3m", "share_of_atoms": 0.25, "formation_energy_eV_per_atom": -1.024, "structure_is_from": "the Materials Project"}], "energy_above_that_mixture_meV_per_atom": 5}, "notes_on_the_results": {"notes": ["The relaxed crystal is itself among the listed phases, one from OQMD.", "No lower state came from starting with parallel spins."]}, "run_times": {"relaxation_and_ground_state": ["The learned potential PET-MAD, first guess at the structure, which DFT may not use (6 atoms): 18 s on 4 vCPUs (AMD EPYC).", "Our DFT code, r²SCAN single point, 5 runs (6 atoms): from 5 s (80 k-points, spin-polarised) to 11 s (7×7×7 k-mesh, light settings) on 4 vCPUs, summing to 36 s.", "Our DFT code, r²SCAN relaxation (6 atoms, 432 k-points, 5 steps): 7 s on 4 vCPUs (Intel Xeon 6975P-C).", "Our DFT code, r²SCAN single point with band energies (6 atoms, 484 k-points, bands at 247 k-points): 16 s on 4 vCPUs (Intel Xeon 6975P-C).", "Our DFT code, r²SCAN single point with density of states (6 atoms, 243 k-points, 1,944-point k-mesh for the density of states): 10 s on 4 vCPUs (AMD EPYC).", "Our DFT code, r²SCAN+SOC single point with density of states (6 atoms, 243 k-points, 1,944-point k-mesh for the density of states): 15 s on 16 vCPUs (AMD EPYC).", "Together these used 9.8 vCPU-minutes."]}}